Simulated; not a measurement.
{"formula": "BaMgHgCl6", "space_group": "P312", "property": "spin–orbit splittings at the band edges", "method": {"name": "r²SCAN with spin–orbit coupling", "program": "dft", "known_error": "In our tests on 11 semiconductors with no atom heavier than tellurium, r²SCAN's split-off energies were typically 5% under the measured ones (in Carrier and Wei, arXiv:cond-mat/0403409), while its gaps are usually too narrow, and its spin splittings have had only one test against measurement (Sakano et al., arXiv:1205.3005)."}, "notes": ["The bands, and so the gap, were made self-consistent with spin–orbit coupling, with no atom moved.", "Coordinates of k are in the reciprocal axes of the conventional cell.", "The remaining notes are on the crystal's structure and ground state.", "The gap of a halide in r²SCAN+rVV10 is typically 25 to 35% too narrow, by our tests."], "values": {"r²SCAN_gap_without_the_coupling_eV": 3.4, "r²SCAN_gap_with_the_coupling_eV": 3.36, "valence_top_at": "near k = (0.33, 0.33, 0.17)", "conduction_bottom_at": "Γ", "valence_spin_splitting_meV": 11, "conduction_spin_splitting_meV": 0, "conduction_spin_splitting_coefficient_α_eV_Å": "under 0.05"}, "structure": {"cell": {"a": 6.713, "c": 6.542}, "sites": [["Ba", "1a", 0, 0, 0], ["Mg", "1d", "1/3", "2/3", 0.5], ["Hg", "1f", "2/3", "1/3", 0.5], ["Cl", "6l", 0.0183, 0.3785, 0.7248]], "relaxed_in": "r²SCAN+rVV10", "starting_structure": "a calculated one from the Alexandria database"}, "ground_state": {"method": "r²SCAN+rVV10", "program": "dft", "energy_above_hull_meV_per_atom": 59, "magnetic_order": "none"}, "notes_on_the_results": {"notes": ["Without the coupling, neither edge is a threefold level that lies clear of the other bands, so no split-off energy is given.", "Spins at the valence edge: the band's two branches lie 11 meV apart, with their spins along [0 0 1]. The edge is a valley away from the k-points at which time reversal makes them meet, so it has no linear coefficient. Of such points the band comes nearest to the edge at A, 35 meV lower, near which its branches part by 2αk, with α of 0.34 eV Å along [0 0 1] and next to nothing across it.", "Spins at the conduction edge: the band's two branches lie within 1 meV of each other. Near Γ they have no splitting that is linear in k, or one with a coefficient under 0.05 eV Å. The fit gives about 0.006, which is too small to be resolved here."]}, "run_times": {"this_property": ["r²SCAN single point, 2 runs (9 atoms): 15 s (4×4×4 k-mesh) and 21 s (150 k-points) on 4 vCPUs (Intel Xeon).", "r²SCAN single point with band energies, 3 runs (9 atoms, 4×4×4 k-mesh): from 14 s (bands at 6 k-points) to 25 s (bands at 49 k-points) on 4 vCPUs (Intel Xeon), summing to 57 s.", "r²SCAN+SOC single point with band energies (9 atoms, 4×4×4 k-mesh, with a search for the band edges over many further k-points): 19 s on 16 vCPUs (Intel Xeon).", "Together these used 11 vCPU-minutes."]}}